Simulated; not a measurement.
{"formula": "V2Fe5SiB2", "space_group": "P4/mbm", "property": "Bader charges", "method": {"name": "r²SCAN, with Bader's analysis of the density", "program": "our DFT code", "known_error": "In our tests on over 100 crystals, our DFT code's and VASP's mean charges of an element differed by 0.01 e in the median, and by about 0.3 e at most, in perchlorates, where our DFT code's match a calculation with all the electrons."}, "notes": ["Sites are numbered by element in the order of the structure's list, and are given only where an element's atoms differ by 0.05 e or more.", "A Bader charge is not an oxidation state: in a salt it's usually smaller, and in an alloy it also counts how the atoms share the space.", "Our own script averages the atoms' charges, and gives any maximum of the density on a bond between two like atoms of a non-metal or metalloid to those atoms.", "Electrons between the atoms, as in an electride, count as an atom's unless the density has a maximum there.", "The remaining notes are on the crystal's structure and ground state.", "r²SCAN puts the magnetic metals Cr, Fe and Co too low in energy beside many of their compounds, so one that has been made can seem unstable, most of all where that element is among its competing phases."], "caution": "The crystal's structure or ground state is in some doubt; see the notes after the results.", "values": {"mean_charges_e": {"V": 1.19, "Fe": -0.28, "Si": 0.29, "B": -0.62}, "charges_of_unlike_sites_e": {"Fe1": -0.21, "Fe2": -0.3}, "mean_basin_volumes_Å3": {"V": 9.1, "Fe": 10.7, "Si": 10.5, "B": 7.4}}, "structure": {"cell": {"a": 8.4, "c": 2.743}, "sites": [["V", "4g", 0.1755, 0.6755, 0], ["Fe", "2c", 0, 0.5, 0.5], ["Fe", "8j", 0.0693, 0.2126, 0.5], ["Si", "2a", 0, 0, 0], ["B", "4g", 0.376, 0.876, 0]], "relaxed_in": "r²SCAN", "starting_structure": "a calculated one from the Alexandria database"}, "ground_state": {"method": "r²SCAN", "program": "our DFT code", "energy_above_hull_meV_per_atom": 184, "magnetic_order": "antiferromagnetic", "kind_of_order_is_decided_in_this_method": false}, "notes_on_the_results": {"notes": ["The remaining notes are on the crystal's structure and ground state.", "The magnetic order is undecided, since the lowest states are too close to rank with confidence. DFT often gives a metal weak moments that the real one lacks, so this one's may not be real."]}, "run_times": {"this_property": ["Our DFT code, r²SCAN single point with Bader charges (20 atoms, 450 k-points, spin-polarised): 3.3 min on 16 vCPUs (AMD EPYC)."]}}